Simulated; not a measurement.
{"formula": "SiN2", "space_group": "Pa-3", "property": "shifts of the vibrations at Γ with pressure", "method": {"name": "harmonic modes at Γ, from force constants by perturbation theory in r²SCAN, in cells with 2% less and more volume, with the shape and atoms relaxed", "program": "The DFT code, with our own scripts for the modes and their slopes", "known_error": "In our tests on 14 insulators without moments, half of 62 measured slopes, all under 10 cm⁻¹ per GPa, were met within 0.4, and nine in ten within 1.1."}, "notes": ["A Grüneisen parameter is −d ln ν/d ln V, and a slope is that times the frequency over the bulk modulus, both at zero pressure and 0 K.", "Polar modes are taken at their transverse frequencies.", "In our tests, two codes' Grüneisen parameters differed by up to 0.15 for lines above 170 cm⁻¹, and mostly by up to 0.4 for those from 90 to 150, and none under 90 was compared.", "The remaining notes are on the crystal's structure and ground state.", "The gap in r²SCAN is typically 20 to 30% too narrow, by our tests."], "values": {"highest_mode_slope_cm-1_per_GPa": 3.1, "highest_mode_gruneisen_parameter": 1.08, "least_gruneisen_parameter_of_modes_from_50_cm-1": 0.71, "modes": [{"frequency_cm-1": 419, "symmetry": "Tu", "allowed_in": "infrared", "gruneisen_parameter": 0.71, "slope_cm-1_per_GPa": 0.8, "kinetic_energy_and_motion": "Si 77%, N 23%"}, {"frequency_cm-1": 429, "symmetry": "Au", "allowed_in": "neither Raman nor infrared", "gruneisen_parameter": 0.94, "slope_cm-1_per_GPa": 1.1, "kinetic_energy_and_motion": "Si 75%, N 25%"}, {"frequency_cm-1": 433, "symmetry": "Eu", "allowed_in": "neither Raman nor infrared", "gruneisen_parameter": 0.75, "slope_cm-1_per_GPa": 0.9, "kinetic_energy_and_motion": "Si 84%, N 16%"}, {"frequency_cm-1": 552, "symmetry": "Tu", "allowed_in": "infrared", "gruneisen_parameter": 1.24, "slope_cm-1_per_GPa": 1.9, "kinetic_energy_and_motion": "Si 90%"}, {"frequency_cm-1": 634, "symmetry": "Tu", "allowed_in": "infrared", "gruneisen_parameter": 1.87, "slope_cm-1_per_GPa": 3.4, "kinetic_energy_and_motion": "N 56%, Si 44%; shifts N₂ groups"}, {"frequency_cm-1": 673, "symmetry": "Tu", "allowed_in": "infrared", "gruneisen_parameter": 1.26, "slope_cm-1_per_GPa": 2.4, "kinetic_energy_and_motion": "N 62%, Si 38%; shifts N₂ groups"}, {"frequency_cm-1": 680, "symmetry": "Eu", "allowed_in": "neither Raman nor infrared", "gruneisen_parameter": 1.92, "slope_cm-1_per_GPa": 3.7, "kinetic_energy_and_motion": "N 84%, Si 16%; shifts N₂ groups"}, {"frequency_cm-1": 727, "symmetry": "Au", "allowed_in": "neither Raman nor infrared", "gruneisen_parameter": 0.97, "slope_cm-1_per_GPa": 2.0, "kinetic_energy_and_motion": "N 75%, Si 25%; shifts N₂ groups"}, {"frequency_cm-1": 764, "symmetry": "Tu", "allowed_in": "infrared", "gruneisen_parameter": 1.35, "slope_cm-1_per_GPa": 2.9, "kinetic_energy_and_motion": "N 99%; shifts N₂ groups"}, {"frequency_cm-1": 772, "symmetry": "Tg", "allowed_in": "Raman", "gruneisen_parameter": 1.08, "slope_cm-1_per_GPa": 2.4, "kinetic_energy_and_motion": "N 100%; turns N₂ groups"}, {"frequency_cm-1": 820, "symmetry": "Tg", "allowed_in": "Raman", "gruneisen_parameter": 0.95, "slope_cm-1_per_GPa": 2.2, "kinetic_energy_and_motion": "N 100%; turns N₂ groups"}, {"frequency_cm-1": 822, "symmetry": "Eg", "allowed_in": "Raman", "gruneisen_parameter": 0.84, "slope_cm-1_per_GPa": 2.0, "kinetic_energy_and_motion": "N 100%; turns N₂ groups"}, {"frequency_cm-1": 991, "symmetry": "Ag", "allowed_in": "Raman", "gruneisen_parameter": 1.12, "slope_cm-1_per_GPa": 3.2, "kinetic_energy_and_motion": "N 100%; stretches N–N"}, {"frequency_cm-1": 1019, "symmetry": "Tg", "allowed_in": "Raman", "gruneisen_parameter": 1.08, "slope_cm-1_per_GPa": 3.1, "kinetic_energy_and_motion": "N 100%; stretches N–N"}], "bulk_modulus_GPa": 351}, "measured": ["Measured: bulk modulus 354 GPa."], "structure": {"cell": {"a": 4.44}, "sites": [["Si", "4a", 0, 0, 0], ["N", "8c", 0.4043, 0.4043, 0.4043]], "relaxed_in": "r²SCAN", "starting_structure": "a calculated one from the Open Quantum Materials Database"}, "ground_state": {"method": "r²SCAN", "program": "dft", "energy_above_hull_meV_per_atom": 375, "magnetic_order": "none"}, "notes_on_the_results": {"notes": ["A separate calculation of its harmonic spectrum, by frozen waves, found no imaginary mode at its own wavevectors."]}, "run_times": {"this_property": ["r²SCAN relaxation in a fixed cell, 3 runs (12 atoms, 432 k-points): from 9 s (3 steps) to 11 s (1 step) on 4 vCPUs (AMD EPYC), summing to 29 s.", "r²SCAN DFPT Γ-point phonons with their ground state, 3 runs (12 atoms, 5×5×5 k-mesh): 6 to 9 s each on 16 vCPUs (AMD EPYC), summing to 24 s.", "Together these used 8.3 vCPU-minutes."]}}